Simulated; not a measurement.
{"formula": "Na14Mn2O9", "space_group": "P-3", "property": "barrier to an ion's migration", "of": {"ion": "O", "charge": -2, "mechanism": "vacancy", "path": "the easiest"}, "method": {"name": "r²SCAN+U (U = 1.7 eV on Mn) in a supercell, on paths from nudged elastic bands in the learned potential PET-OMat", "program": "The DFT code, with UPET 0.3.1 and ASE 3.30 for the paths", "known_error": "For doubly charged ions in magnets we have compared only two barriers with measurements, and r²SCAN+U was within the measured range for Co in CoO, and 0.4 eV above it for Ni in NiO, where half of that came from a saddle that ended in a higher electronic state."}, "notes": ["The search ran in the learned potential PET-OMat, in a supercell of 75 atoms that repeats every 11.4 Å, with the crystal's lattice held. The vacancy is made by removing O²⁻, against a uniform background charge.", "The remaining notes are on the crystal's structure and ground state.", "In our tests on oxides of divalent Mn or Ni, the gap in r²SCAN with a U was mostly too narrow, by up to 1.8 eV.", "r²SCAN+U can choose the wrong magnetic order, or give one to a crystal that really has none."], "caution": "Some of these results are doubtful; see the notes after them.", "structure": {"cell": {"a": 6.625, "c": 9.287}, "sites": [["Na", "2c", 0, 0, 0.2522], ["Na", "6g", 0.0398, 0.36, 0.0912], ["Na", "6g", 0.0663, 0.6901, 0.4088], ["Mn", "2d", "1/3", "2/3", 0.7379], ["O", "1a", 0, 0, 0], ["O", "2d", "1/3", "2/3", 0.9615], ["O", "6g", 0.0525, 0.6953, 0.6625]], "relaxed_in": "r²SCAN+U (U = 1.7 eV on Mn)", "starting_structure": "a measured one from the Crystallography Open Database"}, "values": {"barrier_eV": null}, "ground_state": {"method": "r²SCAN+U", "program": "dft", "energy_above_hull_meV_per_atom": 0, "magnetic_order": "ferromagnetic"}, "notes_on_the_results": {"notes": ["No barrier is given, since with the charge of O as a simple ion, the vacancy's supercell has no gap left, so either that isn't its charge or the supercell is too small.", "As the potential relaxes it in this supercell, without DFT, the vacancy is lowest at O2. It is 0.05 eV higher at O1 and 0.09 eV higher at O3. In r²SCAN+U, O1 is the lowest, and O2 is 0.32 eV higher and O3 is 0.47 eV higher.", "Energies are counted from the vacancy's lowest form, and the potential's values, in the same supercell, are in brackets. Those values and all of the potential's other figures below come from structures that the potential relaxed and DFT didn't. The potential's figures are counted from its own lowest form, which it puts 0.05 eV below the one that is lowest in r²SCAN+U. The vacancy's hop calculated in r²SCAN+U is one from O1 to O2, of 3.84 Å, with its saddle at 1.54 eV (2.05).", "The potential's own energies, on structures that it relaxed and DFT didn't, give 2.05 eV in this supercell. Taken as they stand, DFT's give a path in the ab plane at 1.54 eV. That figure fails a check, so it may be far off, and doesn't count as a value.", "In the supercell the potential has 2.05 eV for the saddle that limits its own easiest path, and on the same structures, with no atom moved, a second potential, MACE-MPA-0, has 1.61 eV."]}, "run_times": {"this_property": ["The learned potential PET-OMat, relaxations and nudged elastic bands for a vacancy's hops, then single points of the smaller cell in MACE-MPA-0 (74 atoms, at least 15 paths, minima and saddles relaxed again with 299 atoms): 13 min on 16 vCPUs (AMD EPYC).", "The learned potential PET-OMat, finite-difference Hessian to precondition DFT's steps, 4 runs (74 atoms): 43 to 54 s each on 4 vCPUs (Intel Xeon), summing to 3.3 min.", "r²SCAN+U single point, 13 runs (74 atoms, 1 k-point, spin-polarised, charged cell): 38 s to 1.8 min each on 4 vCPUs, summing to 12 min.", "Together these used 4.4 vCPU-hours."]}}